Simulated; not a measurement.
{"formula": "Zn2GaO2N", "space_group": "Cmc2_1", "property": "point defect", "of": {"defect": "Mg on Ga's site"}, "method": {"name": "HSE06 supercell at one k-point, with the atoms held where r²SCAN left them after a search in PBEsol, and corrected for its size", "program": "VASP 6.6.1, with our DFT code for the band gap and the permittivities, and pydefect 0.10.1 for the correction", "known_error": "Only two deep acceptors' levels were checked, which were 0.06 and 0.13 eV deeper than measured."}, "notes": ["Charges from +1 to −1 were calculated, in a supercell of 72 atoms whose images lie 9.6 Å apart. There, at one mean-value k-point, away from Γ, VASP relaxed eight defect structures with PBEsol, and then, with r²SCAN, the best at each charge that the defect held. A relaxation stops, often at its first step in the second functional, once it is predicted to gain under 4 meV more in the first or 8 meV in the second, and that gain is counted. One that runs out of steps may have up to 50 meV left. The size correction (after Kumagai and Oba) uses a static permittivity of 9.2 to 10.6 by axis.", "Only the nearest neighbours are listed, so longer bonds may be left out.", "The remaining notes are on the crystal's structure and ground state.", "The gap of an oxide of Zn, Cd, In or tetravalent Sn in r²SCAN is often half the real one."], "caution": "Some of these results are doubtful; see the notes after them.", "structure": {"cell": {"a": 9.607, "b": 5.59, "c": 5.229}, "sites": [["Zn", "8b", 0.1613, 0.1707, 0], ["Ga", "4a", 0, 0.3443, 0.4941], ["O", "8b", 0.1602, 0.1729, 0.6118], ["N", "4a", 0, 0.3433, 0.1331]], "relaxed_in": "r²SCAN", "starting_structure": "a calculated one from the Alexandria database"}, "values": {"host_band_gap_eV": 2.64, "stable_charges": [0, -1], "transition_levels": [{"charges": "0/-1", "above_valence_band_eV": 0.93, "below_conduction_band_eV": 1.71}]}, "ground_state": {"method": "r²SCAN", "program": "our DFT code", "energy_above_hull_meV_per_atom": 18, "magnetic_order": "none"}, "notes_on_the_results": {"notes": ["VASP then ran HSE06 on three of the defect's structures and on the perfect cell, with the atoms held. Those are the states that were stable in r²SCAN or might become so, and the hybrid hasn't tested any other charge. The valence-band top is the perfect cell's highest level, moved by r²SCAN's step from its k-point to the true top, and the gap of 2.6 eV is HSE06's by our DFT code.", "As the Fermi level rises through the gap, the defect's charge goes from 0 to −1. (0/−1) lies 0.93 eV above the valence-band top and 1.71 eV below the conduction-band bottom. No positive state was found to be stable in the gap.", "Counting from the valence-band top, the study from r²SCAN's energies, in the same gap, has (0/−1) at 1.18 eV.", "At a charge of −1, it has 2 O at 1.96 Å and 2 N at 2.00 Å, where Ga had 2 N at 1.89 Å and 2 O at 1.91 Å. At a charge of 0, with one unpaired electron and 61% of the atoms' spin on one N, it has 2 O at 1.94 Å and 2 N at 1.99 to 2.12 Å, where Ga had 2 N at 1.89 Å and 2 O at 1.91 Å.", "HSE06 often makes so wide a gap too narrow, by a few tenths of an eV or, in the widest, by over 2 eV, so levels may lie further from one edge or both than is given, and one just inside the true gap may be missed."]}, "run_times": {"this_property": ["Our DFT code, r²SCAN single point (12 atoms, 72 k-points): 18 s on 4 vCPUs (AMD EPYC 7R43).", "Our DFT code, HSE06 single point (12 atoms, 64 k-points): 21 s on 16 vCPUs (AMD EPYC).", "Our DFT code, r²SCAN single point with band energies (12 atoms, 126 k-points, bands at 4 k-points): 10 s on 4 vCPUs (Intel Xeon Platinum 8375C).", "Our DFT code, r²SCAN DFPT Γ-point phonons, permittivity and Born charges with their ground state (12 atoms, 5×5×5 k-mesh, further k-points of its own for the field's response): 4.1 min on 4 vCPUs (Intel Xeon Platinum 8488C).", "pydefect, finite-size charge corrections, 13 runs: 2 to 3 s each on 4 vCPUs (AMD EPYC), summing to 34 s.", "Its runs, timed or not, include those on the perfect crystal, and the semilocal search for the defect's structures."]}}